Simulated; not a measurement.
{"formula": "Th2PuS3", "space_group": "C2/m", "property": "magnetic ground state among collinear orders", "method": {"name": "r²SCAN", "program": "dft", "known_error": "On compounds of Ce, Yb and the actinides in our tests, it told rightly whether a magnet has a net moment or is an antiferromagnet in 29 of 41, and gave moments to 30 of 43 that have no magnetic order."}, "notes": ["The moments are spins alone, and a site's is that within a sphere whose radius is about 0.4 of its atom's shortest bond.", "The values with spin–orbit coupling rest on a further run, with no atom moved and the spins started along c. All the others leave it out. A small change in an actinide's spin doesn't show that the coupling matters little.", "A partly filled 5f shell has several states in r²SCAN, and a calculation can end in one that is up to 0.1 eV per atom above the lowest, with another gap and another ranking of the magnetic orders. In our tests, r²SCAN's volumes for metals with moments on plutonium ran from 6% too small to 10% too large.", "The moments on plutonium are the spins alone, without the orbital moment, which opposes the spin and is usually as large or larger. The real moments on plutonium, and their order, may be quite different, and in many such metals they vanish. With five 5f electrons plutonium's real moment is about 1 μB at most, and with six it is zero, so a larger spin here doesn't mean a larger real moment.", "DFT can miss strong correlation in the 5f bands of plutonium, so the real states at the Fermi level may be quite different.", "r²SCAN can give a metal moments that are too large, or that the real one lacks, and can choose the wrong order."], "caution": "Some of these results are doubtful; see the notes after them.", "values": {"magnetic_order": "antiferromagnetic", "kind_of_order_is_decided_in_this_method": false, "net_moment_μB_per_formula_unit": 0.0, "site_moments_μB": {"Pu": [4.96, -4.96]}, "with_spin_orbit": {"sizes_of_spin_moments_μB": {"Pu": 4.72}}, "without_it_on_the_same_k_points": {"sizes_of_spin_moments_μB": {"Pu": 4.95}}, "list_of_orders": [{"order": "parallel spins", "energy_meV_per_magnetic_atom": 0}, {"order": "the ground state's order (spins opposed in 2/3 of the Pu–Pu pairs at 4.01 Å and half at 7.01 Å)", "energy_meV_per_magnetic_atom": 5.0}, {"order": "spins opposed in 2/3 of the Pu–Pu pairs at 4.01 Å and 1/4 at 7.01 Å", "energy_meV_per_magnetic_atom": 6.8}, {"order": "spins opposed in all of the Pu–Pu pairs at 4.01 Å and half at 7.01 Å", "energy_meV_per_magnetic_atom": 6.9}]}, "structure": {"cell": {"a": 7.03, "b": 12.007, "c": 6.945, "beta": 109.05}, "sites": [["Th", "2a", 0, 0, 0], ["Th", "2d", 0, 0.5, 0.5], ["Th", "4g", 0, 0.3323, 0], ["Pu", "4h", 0, 0.1655, 0.5], ["S", "4i", 0.2452, 0, 0.7454], ["S", "8j", 0.2508, 0.1686, 0.2559]], "relaxed_in": "r²SCAN", "starting_structure": "a calculated one from the Alexandria database"}, "ground_state": {"method": "r²SCAN", "program": "dft", "energy_above_hull_meV_per_atom": 11}, "notes_on_the_results": {"notes": ["By their coarse meshes of k-points, the list's energies can be several meV off.", "The magnetic order is undecided, since the lowest states are too close to rank with confidence. One of them has a net moment of 5.3 μB per formula unit, and the values are for another. Spins are parallel out to 3.97 Å, and opposed in all of the Pu–Pu pairs at 4.06 Å.", "This is the lowest state found from 13 collinear starts. The list's distances and energies, per Pu, are from rougher runs with fewer k-points, on the structure relaxed from parallel spins. With the two compared states relaxed and with the full k-points, this state lies 3.6 meV per Pu below parallel spins. The list leaves out further states, from +7.2 up."]}}